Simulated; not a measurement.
{"material": "amorphous SiO₂/largely crystalline HfO₂ with an oxide layer of 75% Lu and 25% Zr", "family": "dipole layers between amorphous silica and largely crystalline hafnia", "design": {"dopant": "Lu", "codopant": "Zr", "share": 25}, "added_cations_1e14_per_cm2": {"Lu": 5.44, "Zr": 1.81}, "method": "Learned potentials made this structure. NEP89 quenched the two films, and PET-MAD relaxed them, and then, with every mass set to 25 u, melted the middle of the stack at 5000 K, held it at 3200 K for 4.5 ps, cooled it to 1400 K in 9 ps and then to 100 K, and relaxed it. r²SCAN at 500 eV (PAW, Γ point, dipole correction) then relaxed it for up to 12 steps, towards 0.12 eV/Å. Atoms tagged 0 stayed where the potentials put them, and those tagged 2 moved as one body. The undoped stacks' and crystalline oxides' values were calculated beforehand in the DFT code, with the same PAW files. A threshold shift is the vacuum step of a blank, which is the same stack with a layer of HfO₂, less this stack's.", "check_against_measurements": "This method missed its check: for six elements, differences between mean shifts were 0.32 V off, where 0.25 was allowed and predicting no change gives 0.44. That supports a large change's direction, and not its size. The other quantities are unchecked. No measured shift was compared for Lu. No measured shift was compared for Zr.", "limits": "There is no silicon channel, gate metal or fixed charge, and the layer was put at the interface by hand. The potentials have no explicit long-range electrostatics. PET-MAD's energies favour large dipoles more than r²SCAN's do, so it probably exaggerates differences between layers. The slab's free faces can set its gap. The melt's height is fixed by an assumed volume for each oxide, which the added thickness mostly repeats.", "note": "This is one small glass. Its step scatters from glass to glass by 0.6 to 1.2 V, depending on the layer, so only the mean of many is a prediction. A state's shares are as the DFT code divides it among the atoms, and another division would give other shares.", "zero_of_the_shifts": "The blank only adds HfO₂ to HfO₂, which should shift nothing, yet its vacuum step lies 0.26 ± 0.05 V from that of the stack with no layer, for an unknown cause. So the zero of these shifts is unsure by about that much, and those from the blank were mostly more negative than the measured ones. This layer's mean shift is negative from the blank and positive from the stack with no layer, so the calculation doesn't show which way it moves a threshold.", "threshold_shift_of_all_cells_V": {"mean": -0.255, "standard_error": 0.071, "cells": 127, "mean_from_the_stack_with_no_layer": 0.009}, "r2SCAN": {"vacuum_step_hafnia_less_silica_eV": -0.39, "slab_gap_eV": 4.346, "highest_filled_state_shares": {"O": 0.93, "Si": 0.0, "Hf": 0.04, "Zr": 0.01, "Lu": 0.02}, "lowest_empty_state_shares": {"O": 0.61, "Si": 0.07, "Hf": 0.21, "Zr": 0.03, "Lu": 0.08}, "threshold_shift_V": -0.962, "largest_force_left_eV_per_angstrom": 0.08, "dopants": {"Lu": {"effective_coordination_number": 4.76, "oxygen_bond_angstrom": 2.156, "share_of_its_oxygens_on_Si": 0.44, "share_of_its_oxygens_on_Hf": 0.44}, "Zr": {"effective_coordination_number": 4.69, "oxygen_bond_angstrom": 2.035, "share_of_its_oxygens_on_Si": 0.0, "share_of_its_oxygens_on_Hf": 0.7}}, "Si_O_Si_bridges": 43, "oxygens_on_one_Si": 9, "O_O_bonds": 0}, "structure_from_the_learned_potentials": {"cell_angstrom": [10.5, 10.5, 29.0], "elements": "O O O O Si O O Si O Si O Si O O O O O Si Si O O Si Si Si O Si O O O Si O O O Si Si O O O Si O Si O O Si O Si O O Si O O O O O Si O O O O O O Si O Si Si O O O Si O O Si O O Hf O O O O O Hf O Hf Hf O O O Hf Hf O Hf Hf O O Hf Hf O O O O O O O O O Hf O O Hf Hf O O O O O O O Hf O O O Hf Hf Hf O Hf Hf O O O Hf O O O Hf O O O Hf O Hf O Hf O Zr Lu Zr O O O O O O Lu O O Lu O O O Lu O Lu O Lu", "tags": "111010101100111010101010011111110101000001110000000000011001110011110001112212122212112122222111111122121221212212112121112111222212211221112122111111111111111111111", "positions_angstrom": [[5.799, 6.347, 13.691], [7.695, 8.322, 9.616], [9.572, 2.111, 11.98], [5.884, 2.443, 5.506], [0.56, 1.649, 11.489], [0.564, 1.267, 5.421], [7.018, 1.475, 12.213], [8.22, 1.629, 8.306], [8.907, 6.202, 9.593], [3.117, 5.936, 10.186], [4.979, 0.571, 7.271], [3.121, 4.092, 7.689], [8.615, 10.365, 10.965], [0.541, 8.986, 9.834], [1.569, 8.315, 12.383], [8.508, 2.124, 5.266], [9.428, 8.044, 11.579], [9.2, 8.319, 5.883], [1.686, 8.253, 8.976], [8.0, 7.351, 5.277], [5.485, 0.742, 9.919], [5.835, 0.018, 8.524], [7.969, 8.891, 11.081], [1.862, 1.843, 8.783], [3.276, 1.653, 5.637], [4.37, 8.03, 8.947], [8.209, 2.14, 9.824], [3.372, 4.782, 9.117], [10.468, 5.466, 11.741], [7.122, 5.482, 13.497], [7.885, 5.975, 12.097], [1.832, 6.758, 9.597], [7.012, 6.582, 7.554], [9.201, 6.224, 11.217], [3.934, 6.487, 6.176], [3.105, 9.003, 9.238], [9.583, 1.3, 7.503], [5.411, 6.386, 5.481], [4.66, 1.943, 6.456], [0.157, 7.94, 5.234], [6.974, 6.236, 5.953], [0.59, 0.025, 11.928], [3.158, 1.828, 9.725], [5.917, 2.599, 12.737], [1.915, 0.639, 7.692], [9.534, 1.0, 5.899], [1.792, 3.168, 7.821], [2.84, 7.321, 5.316], [8.152, 7.243, 8.514], [7.395, 0.229, 8.118], [2.162, 9.77, 5.431], [4.149, 7.168, 7.617], [7.429, 4.682, 5.635], [3.195, 5.057, 6.401], [1.643, 8.293, 5.814], [4.866, 2.751, 11.52], [4.413, 6.988, 10.202], [9.048, 9.944, 5.632], [7.467, 2.858, 7.548], [6.745, 8.815, 12.038], [2.993, 5.473, 11.699], [8.312, 1.424, 11.255], [4.41, 3.12, 7.545], [1.981, 0.748, 6.046], [4.263, 1.406, 10.801], [0.64, 1.73, 9.857], [5.611, 8.95, 8.644], [1.656, 2.453, 12.29], [7.337, 3.072, 5.94], [9.196, 7.953, 7.486], [1.437, 8.235, 7.41], [0.45, 8.936, 11.451], [8.114, 5.262, 14.75], [0.786, 6.114, 19.553], [2.224, 0.57, 23.338], [0.471, 6.969, 23.762], [4.005, 0.615, 19.758], [2.227, 9.817, 21.754], [0.558, 8.869, 20.088], [5.725, 9.824, 21.75], [9.223, 0.572, 23.336], [5.724, 7.298, 21.951], [9.257, 9.487, 19.298], [5.724, 0.574, 23.335], [2.365, 3.536, 17.892], [1.979, 0.898, 18.315], [5.724, 2.047, 21.945], [3.741, 2.134, 18.422], [7.475, 8.411, 22.234], [7.475, 4.529, 23.707], [5.724, 5.824, 23.339], [0.476, 3.157, 22.236], [3.975, 4.528, 23.711], [6.608, 9.756, 15.047], [5.468, 2.74, 15.936], [6.543, 10.388, 16.808], [7.397, 5.899, 19.849], [9.323, 7.184, 18.67], [0.881, 3.878, 14.907], [0.054, 9.318, 17.567], [0.474, 4.527, 23.708], [9.225, 7.292, 21.941], [9.499, 0.906, 19.049], [7.477, 6.971, 23.761], [7.406, 8.74, 20.066], [7.475, 3.161, 22.233], [2.224, 7.29, 21.948], [7.264, 1.859, 16.529], [3.973, 8.409, 22.238], [8.243, 2.285, 18.354], [7.474, 9.779, 23.709], [0.473, 9.776, 23.705], [7.452, 3.295, 20.037], [2.224, 2.04, 21.946], [2.481, 8.56, 18.087], [3.994, 8.587, 20.135], [3.972, 6.97, 23.766], [5.772, 4.68, 19.553], [9.225, 2.043, 21.947], [2.511, 5.912, 14.33], [3.922, 3.313, 20.098], [2.18, 4.654, 19.609], [3.974, 3.16, 22.236], [0.738, 7.335, 17.893], [8.833, 4.296, 18.024], [5.682, 9.973, 19.747], [2.224, 5.82, 23.34], [5.724, 4.576, 21.752], [3.974, 1.72, 23.762], [3.976, 9.778, 23.711], [2.322, 9.848, 19.597], [7.473, 1.721, 23.76], [9.222, 9.82, 21.751], [5.622, 6.107, 17.948], [4.051, 7.247, 18.495], [9.225, 4.57, 21.75], [0.474, 1.718, 23.765], [0.425, 3.668, 20.123], [9.353, 5.212, 19.723], [3.936, 8.915, 13.828], [9.224, 5.823, 23.334], [8.034, 9.333, 17.562], [0.475, 8.406, 22.233], [2.226, 4.569, 21.755], [2.278, 4.849, 16.01], [2.321, 10.176, 13.417], [0.544, 0.672, 16.873], [5.365, 1.822, 14.047], [4.631, 1.16, 16.766], [2.606, 6.127, 17.65], [5.468, 8.873, 17.997], [6.62, 3.938, 13.165], [4.022, 3.97, 15.579], [1.429, 4.523, 12.91], [3.972, 5.836, 19.903], [0.335, 5.961, 16.522], [9.57, 4.322, 15.955], [6.716, 0.85, 18.861], [5.431, 3.367, 17.963], [9.811, 2.237, 16.784], [3.897, 6.919, 13.175], [1.39, 0.312, 15.186], [5.63, 10.04, 13.3], [3.852, 0.394, 11.98], [7.274, 7.388, 18.244]]}, "structure_after_r2SCAN": {"cell_angstrom": [10.5, 10.5, 29.0], "elements": "O O O O Si O O Si O Si O Si O O O O O Si Si O O Si Si Si O Si O O O Si O O O Si Si O O O Si O Si O O Si O Si O O Si O O O O O Si O O O O O O Si O Si Si O O O Si O O Si O O Hf O O O O O Hf O Hf Hf O O O Hf Hf O Hf Hf O O Hf Hf O O O O O O O O O Hf O O Hf Hf O O O O O O O Hf O O O Hf Hf Hf O Hf Hf O O O Hf O O O Hf O O O Hf O Hf O Hf O Zr Lu Zr O O O O O O Lu O O Lu O O O Lu O Lu O Lu", "tags": "111010101100111010101010011111110101000001110000000000011001110011110001112212122212112122222111111122121221212212112121112111222212211221112122111111111111111111111", "positions_angstrom": [[5.81, 6.361, 13.643], [7.696, 8.314, 9.622], [9.579, 2.114, 11.972], [5.884, 2.443, 5.506], [0.569, 1.663, 11.487], [0.564, 1.267, 5.421], [7.02, 1.482, 12.181], [8.22, 1.629, 8.306], [8.942, 6.208, 9.56], [3.136, 5.95, 10.17], [4.979, 0.571, 7.271], [3.121, 4.092, 7.689], [8.637, 10.373, 10.937], [0.568, 9.024, 9.823], [1.6, 8.336, 12.358], [8.508, 2.124, 5.266], [9.461, 8.065, 11.552], [9.2, 8.319, 5.883], [1.705, 8.277, 8.972], [8.0, 7.351, 5.277], [5.489, 0.733, 9.916], [5.835, 0.018, 8.524], [7.989, 8.903, 11.076], [1.862, 1.843, 8.783], [3.276, 1.653, 5.637], [4.386, 8.04, 8.934], [8.214, 2.153, 9.816], [3.378, 4.788, 9.108], [10.494, 5.476, 11.698], [7.138, 5.515, 13.424], [7.909, 6.048, 12.05], [1.854, 6.783, 9.59], [7.012, 6.582, 7.554], [9.236, 6.249, 11.184], [3.934, 6.487, 6.176], [3.128, 9.023, 9.22], [9.583, 1.3, 7.503], [5.411, 6.386, 5.481], [4.66, 1.943, 6.456], [0.157, 7.94, 5.234], [6.974, 6.236, 5.953], [0.603, 0.045, 11.93], [3.168, 1.828, 9.702], [5.941, 2.643, 12.68], [1.915, 0.639, 7.692], [9.534, 1.0, 5.899], [1.792, 3.168, 7.821], [2.84, 7.321, 5.316], [8.152, 7.243, 8.514], [7.395, 0.229, 8.118], [2.162, 9.77, 5.431], [4.149, 7.168, 7.617], [7.429, 4.682, 5.635], [3.195, 5.057, 6.401], [1.643, 8.293, 5.814], [4.885, 2.778, 11.464], [4.432, 7.0, 10.187], [9.048, 9.944, 5.632], [7.467, 2.858, 7.548], [6.77, 8.853, 12.04], [3.017, 5.483, 11.678], [8.324, 1.426, 11.241], [4.41, 3.12, 7.545], [1.981, 0.748, 6.046], [4.274, 1.425, 10.78], [0.643, 1.734, 9.853], [5.629, 8.947, 8.617], [1.668, 2.481, 12.264], [7.337, 3.072, 5.94], [9.196, 7.953, 7.486], [1.437, 8.235, 7.41], [0.473, 8.96, 11.439], [8.112, 5.281, 14.679], [0.817, 6.216, 19.508], [2.253, 0.677, 23.272], [0.5, 7.076, 23.696], [4.036, 0.708, 19.685], [2.256, 9.924, 21.688], [0.591, 8.966, 20.022], [5.754, 9.931, 21.684], [9.252, 0.678, 23.27], [5.753, 7.404, 21.885], [9.286, 9.584, 19.245], [5.753, 0.681, 23.268], [2.391, 3.62, 17.834], [2.011, 0.982, 18.251], [5.753, 2.154, 21.878], [3.768, 2.22, 18.366], [7.504, 8.518, 22.168], [7.504, 4.635, 23.641], [5.753, 5.93, 23.273], [0.505, 3.263, 22.17], [4.004, 4.634, 23.644], [6.68, 9.794, 14.999], [5.505, 2.84, 15.9], [6.575, 10.482, 16.744], [7.417, 6.008, 19.789], [9.358, 7.288, 18.618], [0.907, 3.936, 14.885], [0.089, 9.406, 17.515], [0.503, 4.633, 23.641], [9.254, 7.399, 21.875], [9.534, 0.998, 18.977], [7.506, 7.078, 23.695], [7.433, 8.842, 19.999], [7.504, 3.268, 22.167], [2.253, 7.396, 21.882], [7.295, 1.947, 16.457], [4.002, 8.516, 22.172], [8.266, 2.374, 18.301], [7.504, 9.885, 23.643], [0.502, 9.883, 23.638], [7.494, 3.401, 19.975], [2.253, 2.146, 21.88], [2.512, 8.644, 18.034], [4.03, 8.689, 20.068], [4.001, 7.076, 23.7], [5.805, 4.784, 19.49], [9.254, 2.149, 21.88], [2.54, 5.966, 14.287], [3.943, 3.413, 20.027], [2.205, 4.753, 19.551], [4.003, 3.267, 22.17], [0.769, 7.425, 17.841], [8.836, 4.404, 17.961], [5.711, 10.071, 19.684], [2.253, 5.927, 23.273], [5.753, 4.682, 21.686], [4.003, 1.826, 23.696], [4.004, 9.885, 23.645], [2.353, 9.941, 19.534], [7.502, 1.828, 23.693], [9.251, 9.927, 21.685], [5.65, 6.199, 17.876], [4.085, 7.342, 18.437], [9.254, 4.676, 21.684], [0.503, 1.824, 23.699], [0.452, 3.766, 20.043], [9.376, 5.313, 19.665], [3.981, 8.971, 13.821], [9.253, 5.929, 23.267], [8.073, 9.452, 17.502], [0.504, 8.513, 22.167], [2.255, 4.675, 21.688], [2.302, 4.913, 15.992], [2.344, 10.206, 13.423], [0.546, 0.766, 16.841], [5.389, 1.899, 14.003], [4.665, 1.255, 16.707], [2.63, 6.209, 17.608], [5.498, 8.979, 17.924], [6.681, 3.987, 13.001], [4.03, 4.03, 15.52], [1.456, 4.555, 12.905], [4.008, 5.94, 19.842], [0.356, 6.043, 16.472], [9.585, 4.394, 15.918], [6.742, 0.954, 18.797], [5.472, 3.466, 17.902], [9.82, 2.332, 16.736], [3.911, 6.978, 13.13], [1.403, 0.376, 15.158], [5.668, 10.116, 13.288], [3.859, 0.425, 11.962], [7.312, 7.483, 18.166]]}, "run_times": ["melt and quench of 2 cells with the learned potential PET-MAD, 64 runs (165 atoms): 2,137 to 4,841 s each on 4 vCPUs (AMD EPYC, Intel Xeon).", "r²SCAN relaxation, 127 runs (165 atoms): 140 to 736 s each on 16 vCPUs (AMD EPYC, Intel Xeon).", "HSE06 single point, 4 runs (165 atoms): 404 to 910 s each on 16 vCPUs (AMD EPYC, Intel Xeon)."]}